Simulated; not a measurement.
{"formula": "GaAl3As4", "space_group": "P-43m", "property": "point defect", "of": {"defect": "Ga vacancy"}, "method": {"name": "HSE06 supercell at one k-point, with the atoms held where r²SCAN left them after a search in PBEsol, and corrected for its size", "program": "VASP 6.6.1, with our DFT code for the band gap and the permittivities, and pydefect 0.10.1 for the correction", "known_error": "This sort of defect wasn't checked systematically, but donors' levels deeper than 0.1 eV were 0.3 eV from measured ones on average, and anion vacancies' 0.5 eV."}, "notes": ["At a charge of −1 or above, the vacancy's holes can bond the anions around it in many ways. So further starting structures brought those anions together, or moved one towards the empty site. The most promising new structures, if any, were also relaxed in r²SCAN, and count where it finds them clearly lower. A still lower one isn't ruled out.", "The remaining notes are on the crystal's structure and ground state.", "The gap in r²SCAN is typically 20 to 30% too narrow, by our tests."], "caution": "Some of these results are doubtful; see the notes after them.", "structure": {"cell": {"a": 5.677}, "sites": [["Ga", "1a", 0, 0, 0], ["Al", "3c", 0, 0.5, 0.5], ["As", "4e", 0.2504, 0.2504, 0.2504]], "relaxed_in": "r²SCAN", "starting_structure": "an ordered model of a disordered alloy, made by putting other elements into a structure from the Materials Project or the Crystallography Open Database and relaxing it with the learned potential PET-OMat"}, "values": {"host_band_gap_eV": 1.9, "stable_charges": null, "transition_levels": [{"charges": "+3/0", "above_valence_band_eV": null, "below_conduction_band_eV": null}, {"charges": "0/-1", "above_valence_band_eV": 0.61, "below_conduction_band_eV": 1.29}, {"charges": "-1/-2", "above_valence_band_eV": 1.02, "below_conduction_band_eV": 0.88}, {"charges": "-2/-3", "above_valence_band_eV": 1.2, "below_conduction_band_eV": 0.7}]}, "ground_state": {"method": "r²SCAN", "program": "our DFT code", "energy_above_hull_meV_per_atom": 3, "magnetic_order": "none"}, "notes_on_the_results": {"notes": ["Charges from +3 to −3 were calculated, in a supercell of 48 atoms whose images lie 9.8 Å apart. There, at one mean-value k-point, away from Γ, VASP relaxed 35 defect structures with PBEsol, and then, with r²SCAN, the best at each charge that the defect held. A relaxation stops, often at its first step in the second functional, once it is predicted to gain under 4 meV more in the first or 8 meV in the second, and that gain is counted. One that runs out of steps may have up to 50 meV left. The size correction (after Kumagai and Oba) uses a static permittivity of 11.0.", "VASP then ran HSE06 on seven of the defect's structures and on the perfect cell, with the atoms held. Those are the states that were stable in r²SCAN or might become so, and the hybrid hasn't tested any other charge. The valence-band top is the perfect cell's highest level, moved by r²SCAN's step from its k-point to the true top, and the gap of 1.9 eV is HSE06's by our DFT code.", "The study in r²SCAN has these doubts. The closed shell at a charge of +1 came out unstable beside a stable open one, from whose structure it wasn't started. So a lower form or spin of it may have been missed, and its energy and levels aren't settled. The hybrid ran only on its structures, so a level beside a charge of +1 isn't settled here either.", "As the Fermi level rises through the gap, the defect's charge seems to go from +3 to 0, then −1, then −2, then −3. (+3/0) isn't settled, and came out 0.60 eV above the valence-band top and 1.30 eV below the conduction-band bottom. It takes more than one electron at once (negative U), and there the charge +2 lies 0.15 eV higher and +1 lies 0.01 eV higher. (0/−1) lies 0.61 eV above the valence-band top and 1.29 eV below the conduction-band bottom. (−1/−2) lies 1.02 eV above the valence-band top and 0.88 eV below the conduction-band bottom. (−2/−3) lies 1.20 eV above the valence-band top and 0.70 eV below the conduction-band bottom.", "Counting from the valence-band top, the study from r²SCAN's energies, in the same gap, has (+3/0) at 0.44 eV; (0/−1) at 0.57 eV; (−1/−2) at 0.95 eV; (−2/−3) at 1.23 eV. Not all of that study's levels are settled.", "At a charge of −3, its 4 nearest As (at first 2.46 Å away) move about 0.2 Å inwards. At a charge of −2, with one unpaired electron and 73% of the atoms' spin on four As, its 4 nearest As (at first 2.46 Å away) move about 0.15 Å inwards. At a charge of −1, with two unpaired electrons and 59% of the atoms' spin on two As, its 4 nearest As (at first 2.46 Å away) move by up to 0.2 Å inwards. At a charge of 0, with three unpaired electrons and 75% of the atoms' spin on four As, its 4 nearest As (at first 2.46 Å away) move by under 0.05 Å on average. At a charge of +3, one As atom nearby moves 2.3 Å, into the empty site, and then has 3 As at 2.49 Å.", "Each charge's spin was chosen at a k-point that splits degenerate levels, and in PBEsol unless another came close there, so a higher one may be the true one. At a charge of +3 it has in effect become As on Ga's site beside a vacancy of As. No barrier to that change was calculated, so a plain vacancy may persist, with other levels. Only the nearest neighbours are listed, so longer bonds may be left out.", "The charge −2 is stable by only 0.09 eV, which is within this method's error, so it may not be stable at all."]}, "run_times": {"this_property": ["Our DFT code, r²SCAN single point (8 atoms, 54 k-points): 6 s on 4 vCPUs (AMD EPYC).", "Our DFT code, HSE06 single point with band energies (8 atoms, 54 k-points, bands at 1 k-point): 14 s on 16 vCPUs (AMD EPYC).", "Our DFT code, r²SCAN single point with band energies (8 atoms, 5×5×5 k-mesh, bands at 4 k-points): 4 s on 4 vCPUs (AMD EPYC).", "Our DFT code, r²SCAN DFPT Γ-point phonons, permittivity and Born charges with their ground state (8 atoms, 5×5×5 k-mesh, further k-points of its own for the field's response): 24 s on 16 vCPUs (AMD EPYC).", "pydefect, finite-size charge corrections, 48 runs: 1 to 4 s each on 4 vCPUs, summing to 99 s.", "Its runs, timed or not, include those on the perfect crystal, and the semilocal search for the defect's structures."]}}